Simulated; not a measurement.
{"molecule": "Pt(OH)(acac)", "what": "The cross section and rate for the ionisation of (acetylacetonato)(hydroxo)platinum by electrons, with its polarisability, in the gas", "formula": "C5H8O3Pt", "ligands": {"OH": "hydroxo", "acac": "acetylacetonato"}, "about": "Each species is calculated as one molecule in vacuum, in its lowest form found. Molecules are chosen to fill series, and some have never been made.", "series": ["The ions of M(OH)(acac), in the gas", "The ions of Pt(acac)X, in the gas", "The ions of Pt(OH)X, in the gas", "The ions of Pt(OH)₂₋ₙ(acac)ₙ, in the gas"], "method": {"structure": "The lowest form found of the neutral, a singlet, from starts that the learned potential OrbMol-v2 proposed. It was relaxed in ωB97X-D3(BJ), in PySCF.", "cross_section": "The binary-encounter-Bethe (BEB) model of Kim and Rudd (Phys. Rev. A 50, 3954), a formula with no fitted constant, on the binding and kinetic energies of Hartree–Fock orbitals from PySCF 2.15.1. Those are in def2-TZVP. The level with the largest share (63%) of the orbital that ωB97X-D3(BJ)'s ion lacks is moved to ωB97M-V's vertical ionisation energy, as is any that lies above that, and the others keep Hartree–Fock's energies, which are often too deep. The rates depend strongly on those levels, so they're rougher than the peak. It's the total over all the ions that a collision gives, but leaves out excitation followed by autoionisation. Orbitals of like energies are listed together. Atoms beyond Ne have that basis uncontracted, and SBKJC core potentials, after Huo and Kim (Chem. Phys. Lett. 319, 576). Ionisation from those cores is left out.", "on_G₀W₀'s_levels": "The same sum, on ωB97X-D3(BJ)'s orbitals in that basis, with their binding energies from PySCF's G₀W₀ (density-fitted, by analytic continuation), and with no level moved. Each estimates a band of the photoelectron spectrum, without spin–orbit coupling, though beyond about 20 eV a real band often breaks up into satellites. Levels that DFT puts deeper than 40 eV only keep DFT's energies, and are marked so. A level's make-up is Löwdin's, in the free atoms' orbitals.", "dipole_and_polarisability": "ωB97M-V without its VV10 term, in PySCF, with all electrons in x2c-TZVPPall and diffuse functions. The polarisability is the electronic part alone, from the dipole in small static fields."}, "checks_against_measurements": ["On 1 measured peak cross section of a transition metal's compound, BEB on Hartree–Fock's levels is off by 0.30 Å² (2.0%), but that is too few to judge. BEB on G₀W₀'s levels is off by 9.7%.", "The rates, and the cross sections away from the peak, aren't checked.", "On 23 measured first photoelectron bands of transition metals' compounds (mostly closed shells), G₀W₀ is off by a mean of 0.25 eV (2.6%) and at most 0.7 eV, which passes the limit of 5% that was set beforehand. Their deeper levels aren't checked.", "On 16 measured polarisabilities (of hydrides, halides, three metallocenes and OsO4), ωB97M-V is off by a mean of 0.31 Å³ (3.6%), which passes the limit of 6% that was set beforehand, as do its trends. It had no case like this one, so this counts as unchecked."], "vertical_ionisation_energy_eV": {"ωB97M-V": 8.3, "PBE0-D3(BJ)": 8.06, "r²SCAN-D4": 7.84, "B2GP-PLYP-D3(BJ)": 8.29}, "Hartree–Fock_orbitals_[binding_eV,kinetic_eV,electrons]": [[9.5, 46.6, 2], [10.1, 59.9, 2, "moved to the ionisation energy"], [10.8, 62.7, 2], [11.2, 66.1, 2], [11.6, 61.7, 2], [12.2, 60.6, 2], [13.3, 57.7, 4], [14.6, 51.7, 2], [14.9, 45.3, 2], [15.1, 39.5, 2], [15.3, 33.2, 2], [15.8, 30.3, 2], [16.1, 41.1, 2], [16.7, 36.5, 2], [17.0, 48.2, 4], [17.4, 36.5, 2], [18.8, 39.0, 2], [19.5, 49.6, 2], [21.0, 53.3, 2], [22.5, 48.0, 2], [26.5, 37.6, 2], [28.0, 40.4, 2], [29.5, 45.1, 2], [33.9, 73.0, 2], [38.2, 70.6, 4], [71.2, 64.0, 6], [121.2, 49.0, 2], [307.1, 435.9, 10], [559.3, 794.4, 6]], "BEB_cross_section_Å²": {"10 eV": 0.282, "12 eV": 0.945, "15 eV": 2.54, "20 eV": 6.47, "30 eV": 13.0, "50 eV": 19.0, "70 eV": 20.8, "100 eV": 20.9, "200 eV": 17.4, "500 eV": 10.6, "1000 eV": 6.54}, "its_peak": {"eV": 85, "Å²": 21.1}, "BEB_rate_coefficient_for_Maxwellian_electrons_m³_per_s": {"kT = 2 eV": {"value": 5.3e-16, "with_the_methods'_highest_and_lowest_ionisation_energies": [5.3e-16, 6.2e-16]}, "kT = 3 eV": {"value": 3.9e-15, "with_the_methods'_highest_and_lowest_ionisation_energies": [3.9e-15, 4.2e-15]}, "kT = 5 eV": {"value": 2.5e-14, "with_the_methods'_highest_and_lowest_ionisation_energies": [2.5e-14, 2.6e-14]}, "kT = 10 eV": {"value": 1.3e-13, "with_the_methods'_highest_and_lowest_ionisation_energies": [1.3e-13, 1.3e-13]}}, "on_G₀W₀'s_levels": {"G₀W₀_levels_[binding_eV,kinetic_eV,electrons,make-up]": [[8.3, 64.3, 2, "45% Pt 5d, 38% O 2p"], [8.7, 59.0, 2, "44% Pt 5d, 29% O 2p"], [9.1, 61.3, 4, "72% Pt 5d"], [9.9, 52.1, 2, "49% Pt 5d, 34% C 2p"], [10.6, 62.2, 2, "64% O 2p"], [11.3, 61.1, 2, "71% O 2p"], [12.1, 56.7, 2, "50% O 2p, 24% C 2p"], [12.7, 55.0, 2, "49% O 2p, 25% Pt 5d"], [13.3, 46.6, 2, "44% O 2p, 28% C 2p"], [13.8, 39.2, 2, "39% C 2p, 29% O 2p"], [14.2, 35.3, 2, "51% C 2p, 32% H 1s"], [14.7, 30.9, 2, "56% C 2p, 34% H 1s"], [14.7, 41.9, 2, "47% C 2p, 22% H 1s"], [15.1, 47.5, 2, "48% C 2p, 38% O 2p"], [15.4, 36.5, 2, "46% C 2p, 28% O 2p"], [15.5, 49.4, 2, "55% O 2p"], [15.7, 34.5, 2, "55% C 2p, 28% O 2p"], [16.8, 37.7, 2, "49% C 2p, 22% O 2p"], [17.4, 50.2, 2, "41% O 2p, 39% C 2p"], [18.6, 54.1, 2, "47% O 2p"], [19.9, 48.9, 2, "32% C 2p, 27% C 2s"], [23.1, 38.6, 2, "43% C 2s, 31% C 2p"], [24.4, 41.5, 2, "48% C 2s, 22% C 2p"], [25.2, 46.0, 2, "55% C 2s, 22% C 2p"], [29.1, 73.9, 2, "75% O 2s"], [32.3, 71.3, 4, "58% O 2s"], [63.1, 64.5, 4, "100% Pt 5p", "DFT's"], [63.8, 64.4, 2, "99% Pt 5p", "DFT's"], [109.2, 50.2, 2, "99% Pt 5s", "DFT's"], [280.9, 435.4, 10, "99% C 1s", "DFT's"], [523.4, 793.9, 6, "100% O 1s", "DFT's"]], "BEB_cross_section_Å²": {"10 eV": 0.562, "12 eV": 1.85, "15 eV": 4.3, "20 eV": 9.48, "30 eV": 17.0, "50 eV": 23.5, "70 eV": 25.2, "100 eV": 24.9, "200 eV": 20.3, "500 eV": 12.3, "1000 eV": 7.51}, "its_peak": {"eV": 80, "Å²": 25.3}, "BEB_rate_coefficient_for_Maxwellian_electrons_m³_per_s": {"kT = 2 eV": 9.3e-16, "kT = 3 eV": 6.3e-15, "kT = 5 eV": 3.6e-14, "kT = 10 eV": 1.8e-13}, "agreement": "Its first level, at 8.34 eV, is within 1% of ωB97M-V's vertical ionisation energy without its spin–orbit shift. Its peak is 20% above that on Hartree–Fock's levels, and its rate at kT = 3 eV is 63% above theirs."}, "in_ωB97M-V": {"dipole_moment_D": 4.99, "mean_polarisability_Å³": 17.0}, "atoms_in_ωB97X-D3(BJ)_Å": "Pt 0.000 0.000 0.000; O -0.545 0.108 1.836; H -1.345 -0.409 1.999; C 1.667 -0.424 -3.948; C 0.748 0.044 -2.849; O 1.013 -0.411 -1.697; C -0.312 0.927 -3.144; C -1.212 1.427 -2.206; C -2.303 2.378 -2.624; O -1.239 1.170 -0.946; H 1.387 -0.017 -4.927; H 2.697 -0.122 -3.705; H 1.648 -1.524 -3.987; H -0.435 1.246 -4.178; H -3.279 1.953 -2.346; H -2.282 2.576 -3.704; H -2.187 3.324 -2.075", "run_times": ["ωB97X-D3(BJ) relaxations of a neutral species, with its vibrations, and its single points in four functionals and with spin–orbit coupling, and its ions at that structure, its Hartree–Fock orbitals and its dipole in small fields, in PySCF (17 atoms): 1,969 s on 8 vCPUs (AMD EPYC).", "ωB97X-D3(BJ) single points of a neutral and its cation, with the neutral's Hartree–Fock orbitals and G0W0 levels, in PySCF (17 atoms): 197 s on 8 vCPUs (AMD EPYC)."]}